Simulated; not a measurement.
{"formula": "Ba4Ge3S9Cl2", "space_group": "P6_3", "property": "relaxed structure and ground state", "method": {"name": "LAK", "program": "VASP 6.6.1", "in_general": "The crystal is relaxed with density functional theory in VASP, a plane-wave PAW code, using LAK, a meta-GGA functional, with spin. DFT starts from a learned potential's guess (PET-MAD or PET-OMat) where that lies near the starting structure, and from the starting structure too where the guess goes far. A few collinear magnetic orders are tried wherever a moment survives, and the relaxation keeps the starting symmetry unless such an order lowers it. All this is at 0 K, for perfectly ordered crystals, without zero-point energy, spin–orbit coupling, a Hubbard U or long-range dispersion forces. VASP gives the energies, forces and stresses, and our own optimiser moves the atoms and the cell, with the stress corrected for the finite cutoff."}, "structure": {"cell": {"a": 9.973, "c": 12.246}, "sites": [["Ba", "2b", "1/3", "2/3", 0], ["Ba", "6c", 0.0789, 0.3292, 0.6811], ["Ge", "6c", 0.1158, 0.4471, 0.3489], ["S", "6c", 0.068, 0.7462, 0.9377], ["S", "6c", 0.0846, 0.4233, 0.1721], ["S", "6c", 0.1174, 0.665, 0.41], ["Cl", "2a", 0, 0, 0.2137], ["Cl", "2b", "1/3", "2/3", 0.7391]], "relaxed_in": "LAK", "starting_structure": "a measured one from the Crystallography Open Database", "before_relaxation": {"space_group": "P6_3", "cell": {"a": 9.82, "c": 12.054}, "sites": [["Ba", "2b", "1/3", "2/3", 0], ["Ba", "6c", 0.0785, 0.329, 0.6831], ["Ge", "6c", 0.1159, 0.4481, 0.3511], ["S", "6c", 0.0699, 0.7499, 0.9385], ["S", "6c", 0.0866, 0.4256, 0.173], ["S", "6c", 0.1166, 0.6652, 0.4149], ["Cl", "2a", 0, 0, 0.2071], ["Cl", "2b", "1/3", "2/3", 0.7396]]}}, "values": {"volume_Å3_per_atom": 29.3, "density_g_per_cm3": 3.55, "formation_energy_eV_per_atom": -1.638, "band_gap_eV": 3.25, "least_direct_gap_eV": 3.31, "magnetic_order": "none"}, "measured": ["Measured at an unlisted temperature: a = 9.820 Å and c = 12.054 Å (Liu et al., Dalton Transactions, 2017; COD 7041862). The relaxed volume is 4.8% larger. In the measured cell, the relaxed fractional coordinates put every atom within 0.10 Å of its measured place."], "notes_on_the_results": {"notes": ["Relaxed Ba₄Ge₃S₉Cl₂: space group P6_3, 36 atoms in the primitive cell, 29.30 Å³ per atom, 3.55 g/cm³", "Neighbours: Ba1 has 1 Cl at 3.19 Å and 6 S (3 at 3.21 and 3 at 3.23 Å). Ba2 has 2 Cl at 3.00 and 3.12 Å and 7 S at 3.24 to 3.99 Å [1 more S at 4.59 Å]. Ge has 4 S (1 at 2.17, 1 at 2.18 and 2 at 2.29 Å) [GeS₄ tetrahedron, angles 103 to 114°]. S1 has 1 Ge at 2.17 Å and 3 Ba (1 at 3.21, 1 at 3.24 and 1 at 3.61 Å). S2 has 1 Ge at 2.18 Å and 4 Ba at 3.23 to 3.63 Å. S3 has 2 Ge at 2.29 Å (111° apart) and 2 Ba at 3.44 and 3.99 Å. Cl1 has 3 Ba at 3.00 Å. Cl2 has 4 Ba (3 at 3.12 and 1 at 3.19 Å). The shortest Ge–Ge distance is 3.78 Å.", "Formation energy: −1.638 eV per atom, from bcc Ba (space group Im-3m), Ge (space group Fd-3m), orthorhombic S₈ (space group Fddd) and Cl₂ molecules.", "Magnetism: no moments survive from a start with parallel spins.", "Band gap (LAK): 3.25 eV, indirect, from M to Γ. The least direct gap is 3.31 eV, at Γ."]}, "run_times": {"this_calculation": ["The learned potential PET-MAD, first guess at the structure, which DFT may not use (36 atoms): 14 s on 4 vCPUs (AMD EPYC).", "VASP, LAK single point (36 atoms, 2×2×2 k-mesh, spin-polarised, light settings): 24 min on 4 vCPUs (AMD EPYC).", "VASP, LAK single point (36 atoms, 3×3×3 k-mesh): 12 min on 16 vCPUs (AMD EPYC).", "The learned potential PET-OMat, finite-difference Hessian to precondition DFT's relaxation (36 atoms): 12 s on 4 vCPUs (AMD EPYC).", "VASP, LAK relaxation (36 atoms, 2×2×2 k-mesh, 9 steps): 37 min on 16 vCPUs (AMD EPYC).", "VASP, LAK single point with band energies (36 atoms, 18 k-points, bands at 61 k-points): 41 min on 16 vCPUs (AMD EPYC).", "Together these used 26 vCPU-hours."]}}